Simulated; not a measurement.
{"formula": "Sr2Ni(PO4)2", "space_group": "P2_1/c", "property": "magnetic ground state among collinear orders", "method": {"name": "r²SCAN+U (U = 2.4 eV on Ni)", "program": "dft", "known_error": "On oxides and halides with a U in our tests, it told rightly whether a magnet has a net moment or is an antiferromagnet in 158 of 184, missed measured ordered moments by 0.3 μB on average, and gave an order to 10 of 11 that really have none. Its competing phases and elements may have used one too. Put on one zero, their energies agreed within 0.13 meV per atom in nine of ten, but about one magnetic run in fifty ended in another state."}, "notes": ["The moments are spins alone, and a site's is that within a sphere whose radius is about 0.4 of its atom's shortest bond.", "A label such as Ni1 counts that element's sites, in the structure's order.", "In our tests on oxides of divalent Mn or Ni, the gap in r²SCAN with a U was mostly too narrow, by up to 1.8 eV."], "caution": "Some of these results are doubtful; see the notes after them.", "structure": {"cell": {"a": 11.69, "b": 9.978, "c": 9.029, "beta": 97.47}, "sites": [["Sr", "4e", 0.153, 0.1495, 0.6662], ["Sr", "4e", 0.189, 0.727, 0.3382], ["Sr", "4e", 0.494, 0.6155, 0.6957], ["Ni", "2a", 0, 0, 0], ["Ni", "4e", 0.3244, 0.1094, 0.3739], ["P", "4e", 0.043, 0.0678, 0.2889], ["P", "4e", 0.2873, 0.0739, 0.9911], ["P", "4e", 0.374, 0.6011, 0.0625], ["O", "4e", 0.0215, 0.1558, 0.1428], ["O", "4e", 0.0562, 0.5767, 0.7298], ["O", "4e", 0.0633, 0.5824, 0.1308], ["O", "4e", 0.1515, 0.1172, 0.3873], ["O", "4e", 0.1651, 0.0203, 0.9343], ["O", "4e", 0.2948, 0.7073, 0.1155], ["O", "4e", 0.296, 0.1296, 0.1494], ["O", "4e", 0.3152, 0.1882, 0.8846], ["O", "4e", 0.3441, 0.045, 0.6025], ["O", "4e", 0.3572, 0.6019, 0.8883], ["O", "4e", 0.3737, 0.5384, 0.4701], ["O", "4e", 0.4985, 0.6321, 0.1322]], "relaxed_in": "r²SCAN+U (U = 2.4 eV on Ni)", "starting_structure": "a measured one from the Crystallography Open Database"}, "values": {"magnetic_order": "ferrimagnetic", "kind_of_order_is_decided_in_this_method": false, "net_moment_μB_per_formula_unit": 0.67, "magnetisation_T": 0.045, "site_moments_μB": {"Ni1": -1.71, "Ni2": 1.72, "O1": -0.03, "O2": -0.03}, "list_of_orders": [{"order": "spins opposed in all of the Ni1–Ni2 pairs at 4.86 Å, all of the Ni2–Ni2 pairs at 4.94 Å and none at 5.32 Å", "energy_meV_per_magnetic_atom": -0.6}, {"order": "spins opposed in none of the Ni1–Ni2 pairs at 4.86 Å, all of the Ni2–Ni2 pairs at 4.94 Å and all at 5.32 Å", "energy_meV_per_magnetic_atom": -0.5}, {"order": "the ground state's order (spins opposed in all of the Ni1–Ni2 pairs at 4.86 Å, none of the Ni2–Ni2 pairs at 4.94 Å and none at 5.32 Å)", "energy_meV_per_magnetic_atom": -0.5}, {"order": "parallel spins", "energy_meV_per_magnetic_atom": 0}]}, "ground_state": {"method": "r²SCAN+U", "program": "dft", "energy_above_hull_meV_per_atom": 0}, "notes_on_the_results": {"notes": ["By their coarse meshes of k-points, the list's energies can be several meV off.", "The lowest orders that were compared lie within 1 meV per magnetic atom of each other, so in this method the crystal would order only below about 10 K, if at all, unless other pairs of spins couple more strongly.", "The magnetic order is undecided, since the lowest states are too close to rank with confidence. One of them has opposed spins and no net moment, and the values are for another. Spins are opposed in all of the Ni1–Ni2 pairs at 4.86 Å and in none of the Ni2–Ni2 pairs at 4.94 Å.", "This is the lowest state found from 19 collinear starts. The list's distances and energies, per Ni, are from rougher runs with fewer k-points, on the structure relaxed from parallel spins. With the full k-points, and relaxed only where that promised a gain, this state lies 0.5 meV per Ni below parallel spins. Relaxing this order promised next to no gain, so its structure is the one to which the parallel start relaxed. The order that is lowest in the list has no final run to set against this one, so the pattern of the opposed spins is in doubt. The gap depends on the order: in r²SCAN+U and on the same k-points, another state, with opposed spins and no net moment, has a gap that is 0.06 eV wider. The list leaves out further states, from −0.4 up."]}}